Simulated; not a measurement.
{"formula": "Sn2Sb2Se5", "space_group": "P-3m1", "property": "Bader charges", "method": {"name": "r²SCAN+rVV10, with Bader's analysis of the density", "program": "our DFT code", "known_error": "In our tests on over 100 crystals, our DFT code's and VASP's mean charges of an element differed by 0.01 e in the median, and by about 0.3 e at most, in perchlorates, where our DFT code's match a calculation with all the electrons."}, "notes": ["Sites are numbered by element in the order of the structure's list, and are given only where an element's atoms differ by 0.05 e or more.", "A Bader charge is not an oxidation state: in a salt it's usually smaller, and in an alloy it also counts how the atoms share the space.", "Our own script averages the atoms' charges, and gives any maximum of the density on a bond between two like atoms of a non-metal or metalloid to those atoms.", "The values leave out spin–orbit coupling.", "The remaining notes are on the crystal's structure and ground state.", "The ground state's two gaps alone don't show whether spin–orbit coupling has inverted the bands."], "caution": "The crystal's structure or ground state is in some doubt; see the notes after the results.", "structure": {"cell": {"a": 4.113, "c": 16.597}, "sites": [["Sn", "2d", "1/3", "2/3", 0.1087], ["Sb", "2c", 0, 0, 0.3274], ["Se", "1a", 0, 0, 0], ["Se", "2d", "1/3", "2/3", 0.4166], ["Se", "2d", "1/3", "2/3", 0.7857]], "relaxed_in": "r²SCAN+rVV10", "starting_structure": "a calculated one, made by putting other elements into a structure from the Materials Project or the Crystallography Open Database and relaxing it with the learned potential PET-OMat"}, "values": {"mean_charges_e": {"Sn": 0.93, "Sb": 0.97, "Se": -0.76}, "charges_of_unlike_sites_e": {"Se1": -0.91, "Se2": -0.6, "Se3": -0.84}, "mean_basin_volumes_Å3": {"Sn": 22.9, "Sb": 23.2, "Se": 30.2}}, "ground_state": {"method": "r²SCAN+rVV10", "program": "our DFT code", "energy_above_hull_meV_per_atom": 30, "magnetic_order": "none"}, "notes_on_the_results": {"notes": ["The remaining notes are on the crystal's structure and ground state.", "In r²SCAN+rVV10, a gap as narrow as this crystal's is often half the real one, or less."]}, "run_times": {"this_property": ["Our DFT code, r²SCAN+rVV10 single point with Bader charges (9 atoms, 225 k-points): 27 s on 4 vCPUs (AMD EPYC)."]}}